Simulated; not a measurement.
{"formula": "KCrSe2", "space_group": "R3m", "property": "magnetic ground state among collinear orders", "method": {"name": "r²SCAN", "program": "dft", "known_error": "On insulators without a U in our tests, it told rightly whether a magnet has a net moment or is an antiferromagnet in 124 of 135, missed measured ordered moments by 0.4 μB on average, and gave an order to 9 of 22 that really have none. Its competing phases and elements may have used any of our builds. Put on one zero, their energies agreed within 0.13 meV per atom in nine of ten, but about one magnetic run in fifty ended in another state."}, "notes": ["The moments are spins alone, and a site's is that within a sphere whose radius is about 0.4 of its atom's shortest bond.", "A label such as Se1 counts that element's sites, in the structure's order."], "caution": "Some of these results are doubtful; see the notes after them.", "structure": {"cell": {"a": 3.821, "c": 22.399}, "sites": [["K", "3a", 0, 0, 0], ["Cr", "3a", 0, 0, 0.1682], ["Se", "3a", 0, 0, 0.5613], ["Se", "3a", 0, 0, 0.7746]], "relaxed_in": "r²SCAN", "starting_structure": "a calculated one, made by putting other elements into a structure from the Materials Project or the Crystallography Open Database and relaxing it with the learned potential PET-OMat"}, "values": {"magnetic_order": "ferromagnetic", "kind_of_order_is_decided_in_this_method": false, "net_moment_μB_per_formula_unit": 3.0, "magnetisation_T": 0.37, "site_moments_μB": {"Cr": 3.0, "Se1": -0.1, "Se2": -0.11}, "list_of_orders": [{"order": "parallel spins", "energy_meV_per_magnetic_atom": 0}, {"order": "spins opposed in none of the Cr–Cr pairs at 3.82 Å, none at 6.62 Å and all at 7.79 Å", "energy_meV_per_magnetic_atom": 0.1}, {"order": "spins opposed in 1/3 of the Cr–Cr pairs at 3.82 Å, 2/3 at 6.62 Å and 1/6 at 7.79 Å", "energy_meV_per_magnetic_atom": 21}, {"order": "spins opposed in 2/3 of the Cr–Cr pairs at 3.82 Å, 1/3 at 6.62 Å and 1/3 at 7.79 Å", "energy_meV_per_magnetic_atom": 47}]}, "measured": ["Measured on KCrSe2 (R-3m): saturation moment per atom 0.6825 μB (in a saturating field, 2 K, vibrating-sample magnetometry)."], "ground_state": {"method": "r²SCAN", "program": "dft", "energy_above_hull_meV_per_atom": 7}, "notes_on_the_results": {"notes": ["By their coarse meshes of k-points, the list's energies can be several meV off.", "The crystal lies 7 meV per atom above another structure of this formula, one built by analogy with a form of NaCrSe₂, in space group R-3m.", "The magnetic order is undecided, since the lowest states are too close to rank with confidence. One of them has opposed spins and no net moment, and the values are for another.", "This is the lowest state found from seven collinear starts. The list's distances and energies, per Cr, are from rougher runs with fewer k-points, on the structure relaxed from parallel spins. With the full k-points, and relaxed only where that promised a gain, the best other state lies within 0.1 meV per Cr of it. The gap depends on the order: in r²SCAN and on the same k-points, another state, with opposed spins and no net moment, has a gap that is 0.15 eV wider. The list leaves out further states, from +54 up.", "Without a U, the gap in r²SCAN of a compound with moments on an open d shell can be several times too narrow."]}}